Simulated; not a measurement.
{"material": "TaB2", "structure_type": "space group P6/mmm", "space_group": "P6/mmm (191)", "method": "Plane-wave PAW DFT, on a perfect, fully ordered crystal. r²SCAN, PBEsol and RPBE each relaxed it at 0 K within its space group, and searched its primitive cell for a lower electronic or magnetic state. Each keeps its own lattice. The main method is r²SCAN, whose lattice and moments any further method takes, with no such search. Spin–orbit coupling is left out unless it's named. Each film or square line is a flawless single crystal at 295 K, with the bulk's bands, and with walls that are assumed to scatter every electron diffusely. Grain boundaries, liners, surface states and confinement are left out, so the narrowest widths only show that model's limit. It's solved in the relaxation-time approximation, in which each state takes the transport time of the nearest patch of the Fermi surface in the bulk's full Boltzmann solution for scattering by phonons. A mean is over 192 evenly spread orientations, as for long grains in series.", "lab_check": "This model passed its lab check on elemental metals' films. With diffuse faces the main method differed from 16 measured rises in resistivity of thin single-crystal films, of 6 elemental metals and nearly all from one laboratory, by 39% on average (12 too low), where our limit for passing is 50%, and gave about half of the one magnet's. It differed from 12 less certain values by a factor of 1.5 on average. An earlier study of this model missed a stricter limit on more films. Lines are unchecked. No compound has a firm check.", "conventional_cell_by_method": {"r²SCAN": {"a_A": 3.0903, "c_A": 3.3039}, "PBEsol": {"a_A": 3.0865, "c_A": 3.2809}, "RPBE": {"a_A": 3.1151, "c_A": 3.339}}, "primitive_cell_in_r²SCAN": {"vectors_A": [[3.0903, 0.0, 0.0], [-1.5451, 2.6763, 0.0], [0.0, 0.0, 3.3039]], "fractional_sites": [["Ta", 0.0, 0.0, 0.0], ["B", 0.3333, 0.6667, 0.5], ["B", 0.6667, 0.3333, 0.5]]}, "doubts": ["Some of these results are doubtful; see the notes after them."], "largest_difference_from_a_fuller_solution_on_the_Cartesian_axes_at_5_to_20_nm_percent": {"r²SCAN": 2.3, "PBEsol": 1.6, "RPBE": 2.1, "r²SCAN with spin–orbit coupling": 2.4}, "widths_nm": [2, 3, 4, 5, 7, 10, 15, 20, 30, 50], "mean_resistivity_uohm_cm": {"r²SCAN": {"bulk": 11.5, "film": [25.2, 21.0, 18.7, 17.3, 15.6, 14.4, 13.3, 12.8, 12.4, 12.0], "line": [40.3, 30.8, 26.0, 23.1, 19.7, 17.1, 15.2, 14.2, 13.2, 12.5]}, "PBEsol": {"bulk": 9.25, "film": [22.4, 18.4, 16.2, 14.9, 13.3, 12.0, 11.1, 10.6, 10.1, 9.74], "line": [37.5, 28.2, 23.4, 20.6, 17.3, 14.8, 12.8, 11.9, 10.9, 10.2]}, "RPBE": {"bulk": 11.8, "film": [25.7, 21.3, 19.0, 17.6, 15.9, 14.6, 13.6, 13.1, 12.6, 12.3], "line": [40.9, 31.3, 26.4, 23.4, 20.0, 17.4, 15.4, 14.5, 13.5, 12.8]}, "r²SCAN with spin–orbit coupling": {"bulk": 12.7, "film": [27.2, 22.7, 20.3, 18.9, 17.1, 15.7, 14.7, 14.2, 13.7, 13.3], "line": [42.8, 32.9, 27.9, 24.8, 21.3, 18.6, 16.6, 15.6, 14.6, 13.8]}}, "least_and_most_of_the_orientations_tried_in_r²SCAN_uohm_cm": {"film": {"5 nm": [16.3, 18.2], "10 nm": [13.8, 14.8], "20 nm": [12.4, 13.2]}, "line": {"5 nm": [22.0, 24.1], "10 nm": [16.5, 17.7], "20 nm": [13.7, 14.6]}}, "by_top_face_in_r²SCAN_uohm_cm": {"(0001), with the current along [11-20]": {"film": {"5 nm": 17.5, "10 nm": 14.6, "20 nm": 13.1}, "line": {"5 nm": 22.9, "10 nm": 17.2, "20 nm": 14.4}}, "(0001), with the current at right angles to [11-20]": {"film": {"5 nm": 17.5, "10 nm": 14.6, "20 nm": 13.1}, "line": {"5 nm": 24.1, "10 nm": 17.7, "20 nm": 14.5}}, "(10-10), with the current along [-12-10]": {"film": {"5 nm": 17.0, "10 nm": 14.4, "20 nm": 13.0}, "line": {"5 nm": 22.9, "10 nm": 17.2, "20 nm": 14.4}}, "(10-10), with the current at right angles to [-12-10]": {"film": {"5 nm": 16.8, "10 nm": 13.8, "20 nm": 12.4}, "line": {"5 nm": 22.6, "10 nm": 16.6, "20 nm": 13.7}}, "(11-20), with the current along [0001]": {"film": {"5 nm": 16.8, "10 nm": 13.8, "20 nm": 12.4}, "line": {"5 nm": 22.6, "10 nm": 16.6, "20 nm": 13.7}}, "(11-20), with the current at right angles to [0001]": {"film": {"5 nm": 18.2, "10 nm": 14.8, "20 nm": 13.2}, "line": {"5 nm": 24.1, "10 nm": 17.7, "20 nm": 14.5}}, "(10-11), with the current along [-12-10]": {"film": {"5 nm": 17.6, "10 nm": 14.6, "20 nm": 13.1}, "line": {"5 nm": 23.1, "10 nm": 17.3, "20 nm": 14.4}}, "(10-11), with the current at right angles to [-12-10]": {"film": {"5 nm": 16.7, "10 nm": 14.0, "20 nm": 12.6}, "line": {"5 nm": 22.1, "10 nm": 16.7, "20 nm": 13.9}}}, "mean_resistivity_of_a_10_nm_line": {"range_across_methods_as_percent_of_their_mean": 23.0, "over_copper's_in_the_same_functional": {"r²SCAN": 2.11, "PBEsol": 1.84, "RPBE": 2.01, "r²SCAN with spin–orbit coupling": 2.3}}, "mean_resistivity_of_a_5_nm_line": {"range_across_methods_as_percent_of_their_mean": 19.0, "over_copper's_in_the_same_functional": {"r²SCAN": 1.59, "PBEsol": 1.43, "RPBE": 1.52, "r²SCAN with spin–orbit coupling": 1.71}}, "notes_on_the_results": {"doubts": ["In r²SCAN with spin–orbit coupling the program warned that its phonons hadn't converged with their meshes."]}, "run_times": ["r²SCAN relaxation of the crystal, with a search for lower electronic states, in the DFT code (3 atoms): 20 s on 32 vCPUs (AMD EPYC).", "PBEsol relaxation of the crystal, with a search for lower electronic states, in the DFT code (3 atoms): 15 s on 32 vCPUs (AMD EPYC).", "RPBE relaxation of the crystal, with a search for lower electronic states, in the DFT code (3 atoms): 37 s on 32 vCPUs (Intel Xeon).", "r²SCAN phonons and phonon-limited resistivity, in the DFT code (3 atoms): 192 s on 32 vCPUs (AMD EPYC).", "PBEsol phonons and phonon-limited resistivity, in the DFT code (3 atoms): 298 s on 32 vCPUs (Intel Xeon).", "RPBE phonons and phonon-limited resistivity, in the DFT code (3 atoms): 375 s on 32 vCPUs (Intel Xeon).", "r²SCAN with spin–orbit coupling phonons and phonon-limited resistivity, in the DFT code (3 atoms): 842 s on 32 vCPUs (AMD EPYC)."]}